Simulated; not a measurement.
{"material": "Hf0.5Zr0.5O2 with K on 6.25% of the cation sites and compensating vacancies on 4.69% of the O sites, stress-free", "wanted": "its permittivity, stiffness and piezoelectric constants", "series": ["Hf0.5Zr0.5O2 with 2 X on cation sites and 3 anion vacancies, in a cell of 32 formula units, stress-free: the element X changes", "Fluorite oxides with 2 K on cation sites and 3 anion vacancies, in a cell of 32 formula units, stress-free: the host changes"], "method": "Plane-wave PAW DFT in our DFT code, at 0 K, in a neutral periodic cell of 32 formula units, Hf15Zr15K2O61, with a smooth cutoff centred at 570 eV (510 in HSE06). Structures were searched with the learned potential PET-MAD, and relaxed on the forces of r²SCAN+rVV10. The cations are in one fixed quasi-random arrangement. Vacancies and guest anions are on the lowest sites that a search of each stress-free phase found. The search for the tetragonal phase leans against forms in which Hf and Zr lose their eighth bond, so such a form can lie lower. The cell's edges are relaxed and its angles held, but for the monoclinic one. Values in r²SCAN, PBEsol, LDA and HSE06 are each relaxed again in that functional, on its own lattice. Gaps are between the last filled and the first empty level on four k-points that include Γ, after a search for lower electronic states. Optical permittivities and Born charges are by perturbation theory, on k-points that our DFT code refines. The ions' harmonic response, the stiffness and the Berry phases are by finite differences on the k-point (¼, ¼, ¼), and in HSE06 on those four points.", "definitions": "Permittivities are relative and at fixed strain, stiffnesses are at fixed field, and piezoelectric constants are the proper ones. All are those of one domain, with no part from moving walls, hopping defects or a change of phase. Axes 1, 2 and 3 are x, y and z, which lie along or near each cell's a, b and c. In the polar phase a is the long axis, and c points along the polarisation as counted from the fluorite structure. The tetragonal phase has a cell like the fluorite's, and its fourfold axis is that of its largest shift, which is usually a. d33f is along c, with the plane across it clamped. A mean is a third of the trace. The effective polar frequency is that at which one vibration with all the Born charges' strength would give the ions' part of the permittivity. The shifts are means along axis 3, for a field or a strain along it, and linearity is tested only there. Coordinations are Hoppe's effective ones.", "known_errors": ["Mean errors of r²SCAN+rVV10 against measurements at room temperature, with marks that were set beforehand: monoclinic and polar fluorites' static permittivity, 17% on 4 values (mark 25%); bulk yttria-stabilised zirconia's static permittivity, 21% on 4 values (mark 20%) and 44% on 1 change with doping, which misses; doped tetragonal and cubic films' static permittivity, 41% on 6 values (mark 25%), which misses; yttria-stabilised zirconia's optical permittivity, 9% on 1 value (mark 10%).", "For HfO2 and its alloys alone, the sizes were off by these amounts: static permittivity −31 to +145% (8 values).", "For ZrO2 and its alloys alone, the sizes were off by these amounts: static permittivity −11 to +27% (6 values); optical permittivity +9% (1 value).", "Laboratories differ by up to about half on these permittivities. Stiffnesses, piezoelectric constants, strained films and uncompensated vacancies weren't checked against measurements.", "Against denser k-meshes, in one or two doped cells, the semilocal permittivities, stiffnesses and e33 moved by 0.2% at most, and the shears' e by under 2%, but the one k-point splits tetragonal HfO2's two equal principal values by up to 6%.", "In 16 polar cells VASP, along our DFT code's patterns of shifts, differed on average by 2.9% in the ions' part of ε33, 3.7% in e33 and 0.6% in C33.", "In 3 doped hafnias, the standard deviation between two or three quasi-random arrangements was 0 to 2% in the monoclinic phase's mean static permittivity, 1 to 5% in the polar one's, 18 to 39% in the tetragonal one's and 7 to 43% in e33.", "In 5 doped zirconias, the standard deviation between two or three quasi-random arrangements was 0 to 1% in the monoclinic phase's mean static permittivity, 1 to 10% in the polar one's, 2 to 7% in the tetragonal one's and 3 to 32% in e33."], "doubts": ["Some of these results are doubtful; see the notes after them."], "phases": {"polar orthorhombic (Pca2₁)": {"mean_static_permittivity": {"r²SCAN+rVV10": 22.2, "r²SCAN": 22.9, "PBEsol": 23.4, "LDA": 22.0, "HSE06": 22.3}, "static_permittivity_11_22_33": {"r²SCAN+rVV10": [20.0, 22.6, 23.8], "r²SCAN": [20.7, 23.5, 24.5], "PBEsol": [21.3, 24.3, 24.7], "LDA": [20.0, 22.7, 23.4], "HSE06": [20.1, 22.9, 23.9]}, "mean_optical_permittivity": {"r²SCAN+rVV10": 4.73, "r²SCAN": 4.7, "PBEsol": 5.14, "LDA": 5.15, "HSE06": 4.39}, "e33_C_per_m2": {"r²SCAN+rVV10": -1.19, "r²SCAN": -0.98, "PBEsol": -1.1, "LDA": -1.39, "HSE06": -0.93}, "e31_C_per_m2": {"r²SCAN+rVV10": -1.21, "r²SCAN": -1.4, "PBEsol": -1.19, "LDA": -0.94, "HSE06": -1.47}, "e32_C_per_m2": {"r²SCAN+rVV10": -1.68, "r²SCAN": -1.63, "PBEsol": -1.59, "LDA": -1.64, "HSE06": -1.61}, "e15_C_per_m2": {"r²SCAN+rVV10": -0.2, "r²SCAN": -0.25, "PBEsol": -0.19, "LDA": -0.12, "HSE06": -0.27}, "e24_C_per_m2": {"r²SCAN+rVV10": 0.47, "r²SCAN": 0.47, "PBEsol": 0.49, "LDA": 0.49, "HSE06": 0.4}, "d33_pm_per_V": {"r²SCAN+rVV10": -1.9, "r²SCAN": -1.0, "PBEsol": -1.7, "LDA": -3.0, "HSE06": -0.8}, "d31_pm_per_V": {"r²SCAN+rVV10": -1.3, "r²SCAN": -2.5, "PBEsol": -1.5, "LDA": 0.1, "HSE06": -2.9}, "d32_pm_per_V": {"r²SCAN+rVV10": -4.1, "r²SCAN": -3.8, "PBEsol": -4.0, "LDA": -4.2, "HSE06": -3.6}, "d15_pm_per_V": {"r²SCAN+rVV10": -2.5, "r²SCAN": -3.3, "PBEsol": -2.6, "LDA": -1.4, "HSE06": -3.7}, "d24_pm_per_V": {"r²SCAN+rVV10": 5.7, "r²SCAN": 5.9, "PBEsol": 6.5, "LDA": 6.2, "HSE06": 4.8}, "d33f_pm_per_V": {"r²SCAN+rVV10": -3.69, "r²SCAN": -3.03, "PBEsol": -3.56, "LDA": -4.37, "HSE06": -2.79}, "C11_C22_C33_GPa": {"r²SCAN+rVV10": [352, 324, 331], "r²SCAN": [335, 325, 334], "PBEsol": [336, 312, 319], "LDA": [368, 325, 328], "HSE06": [330, 334, 344]}, "C23_C13_C12_GPa": {"r²SCAN+rVV10": [112, 110, 135], "r²SCAN": [113, 104, 127], "PBEsol": [110, 108, 131], "LDA": [114, 122, 147], "HSE06": [114, 101, 124]}, "C44_C55_C66_GPa": {"r²SCAN+rVV10": [81, 79, 104], "r²SCAN": [79, 75, 100], "PBEsol": [75, 74, 98], "LDA": [79, 82, 106], "HSE06": [82, 73, 99]}, "Hill_bulk_and_shear_moduli_GPa": {"r²SCAN+rVV10": [191, 95], "r²SCAN": [187, 93], "PBEsol": [185, 90], "LDA": [197, 95], "HSE06": [187, 94]}, "gap_eV": {"r²SCAN+rVV10": 3.89, "r²SCAN": 3.97, "PBEsol": 3.52, "LDA": 3.46, "HSE06": 5.15}, "lattice_constants_A": {"r²SCAN+rVV10": [5.269, 5.027, 5.118], "r²SCAN": [5.283, 5.04, 5.135], "PBEsol": [5.261, 5.022, 5.113], "LDA": [5.216, 4.982, 5.067], "HSE06": [5.274, 5.039, 5.13]}, "what_explains_them_in_r²SCAN+rVV10": {"volume_per_cation_site_A3": 33.89, "density_g_per_cm3": 7.81, "by_element": {"K": {"coordination": 6.3, "bond_A": 2.601, "bader_charge_e": 0.81, "mean_born_charge_e": 1.24, "shift_against_O_pm_per_MV_per_cm": 0.45, "shift_against_O_pm_per_percent_of_strain": -2.01}, "Hf": {"coordination": 6.6, "bond_A": 2.125, "bader_charge_e": 2.72, "mean_born_charge_e": 5.18, "shift_against_O_pm_per_MV_per_cm": 0.81, "shift_against_O_pm_per_percent_of_strain": -0.85}, "Zr": {"coordination": 6.3, "bond_A": 2.131, "bader_charge_e": 2.67, "mean_born_charge_e": 5.21, "shift_against_O_pm_per_MV_per_cm": 0.89, "shift_against_O_pm_per_percent_of_strain": -1.07}, "O": {"coordination": 3.2, "bond_A": 2.129, "bader_charge_e": -1.35, "mean_born_charge_e": -2.6}}, "largest_shear_stress_that_the_held_shape_leaves_GPa": 0.9, "anions'_mean_polar_shift_A": 0.302, "vacancies'_and_guest_anions'_sites": [{"what": "anion vacancy", "bonded_sites": ["K", "Zr", "Zr"], "nearest_dopant_A": 2.1, "nearest_vacancy_A": 2.7}, {"what": "anion vacancy", "bonded_sites": ["Hf", "K", "Zr"], "nearest_dopant_A": 2.0, "nearest_vacancy_A": 2.7}, {"what": "anion vacancy", "bonded_sites": ["Hf", "K", "Zr"], "nearest_dopant_A": 2.0, "nearest_vacancy_A": 5.2}], "effective_polar_frequency_per_cm": 303, "ions'_part_of_the_permittivity_33": {"linear": 19.2, "between fields of ±1 MV/cm": 19.2}, "with_the_ions_clamped": {"e33_C_per_m2": 0.51, "C33_GPa": 399}, "ions'_part_of_e33_C_per_m2": {"linear": -1.7, "between strains of ±0.5%": -1.7}}}, "tetragonal (P4₂/nmc)": {"mean_static_permittivity": {"r²SCAN+rVV10": 30.3, "r²SCAN": 29.1, "PBEsol": 38.3, "LDA": 28.9, "HSE06": 30.0}, "static_permittivity's_principal_values": {"r²SCAN+rVV10": [23.4, 28.1, 39.5], "r²SCAN": [24.0, 28.1, 35.1], "PBEsol": [25.0, 30.6, 59.4], "LDA": [23.6, 25.9, 37.2], "HSE06": [23.7, 27.4, 38.8]}, "mean_optical_permittivity": {"r²SCAN+rVV10": 4.73, "r²SCAN": 4.71, "PBEsol": 5.14, "LDA": 5.15, "HSE06": 4.41}, "Hill_bulk_and_shear_moduli_GPa": {"r²SCAN+rVV10": [198, 73]}, "gap_eV": {"r²SCAN+rVV10": 4.51, "r²SCAN": 4.52, "PBEsol": 4.02, "LDA": 4.02, "HSE06": 5.72}, "lattice_constants_A": {"r²SCAN+rVV10": [5.112, 5.117, 5.157], "r²SCAN": [5.126, 5.13, 5.173], "PBEsol": [5.105, 5.11, 5.149], "LDA": [5.06, 5.066, 5.102], "HSE06": [5.118, 5.121, 5.164]}, "share_of_Hf_and_Zr_with_eight_bonds_of_those_that_vacancies_allow": {"r²SCAN+rVV10": 0.37, "r²SCAN": 0.37, "PBEsol": 0.43, "LDA": 0.48, "HSE06": 0.32}, "what_explains_them_in_r²SCAN+rVV10": {"volume_per_cation_site_A3": 33.72, "density_g_per_cm3": 7.847, "by_element": {"K": {"coordination": 6.9, "bond_A": 2.569, "bader_charge_e": 0.81, "mean_born_charge_e": 1.21, "shift_against_O_pm_per_MV_per_cm": 0.88}, "Hf": {"coordination": 6.5, "bond_A": 2.126, "bader_charge_e": 2.72, "mean_born_charge_e": 5.19, "shift_against_O_pm_per_MV_per_cm": 0.86}, "Zr": {"coordination": 6.6, "bond_A": 2.145, "bader_charge_e": 2.69, "mean_born_charge_e": 5.3, "shift_against_O_pm_per_MV_per_cm": 0.77}, "O": {"coordination": 3.4, "bond_A": 2.143, "bader_charge_e": -1.36, "mean_born_charge_e": -2.62}}, "largest_shear_stress_that_the_held_shape_leaves_GPa": 0.8, "anions'_mean_tetragonal_shift_along_a_b_c_A": [0.06, 0.07, 0.19], "vacancies'_and_guest_anions'_sites": [{"what": "anion vacancy", "bonded_sites": ["K", "Zr", "Zr", "Zr"], "nearest_dopant_A": 2.1, "nearest_vacancy_A": 3.3}, {"what": "anion vacancy", "bonded_sites": ["Hf", "Hf", "Hf", "K"], "nearest_dopant_A": 2.1, "nearest_vacancy_A": 3.3}, {"what": "anion vacancy", "bonded_sites": ["Hf", "Hf", "K", "Zr"], "nearest_dopant_A": 2.1, "nearest_vacancy_A": 3.3}], "effective_polar_frequency_per_cm": 251, "ions'_part_of_the_permittivity_33": {"linear": 20.0, "between fields of ±1 MV/cm": 20.0}}}, "monoclinic (P2₁/c)": {"mean_static_permittivity": {"r²SCAN+rVV10": 17.9, "r²SCAN": 18.4, "PBEsol": 18.9, "LDA": 17.8, "HSE06": 17.9}, "static_permittivity's_principal_values": {"r²SCAN+rVV10": [15.2, 19.1, 19.3], "r²SCAN": [15.8, 19.6, 19.8], "PBEsol": [16.1, 20.1, 20.4], "LDA": [15.1, 18.9, 19.3], "HSE06": [15.6, 18.9, 19.1]}, "mean_optical_permittivity": {"r²SCAN+rVV10": 4.57, "r²SCAN": 4.53, "PBEsol": 4.94, "LDA": 4.96, "HSE06": 4.24}, "Hill_bulk_and_shear_moduli_GPa": {"r²SCAN+rVV10": [171, 85]}, "gap_eV": {"r²SCAN+rVV10": 4.06, "r²SCAN": 4.1, "PBEsol": 3.62, "LDA": 3.56, "HSE06": 5.23}, "lattice_constants_A": {"r²SCAN+rVV10": [5.304, 5.106, 5.224], "r²SCAN": [5.334, 5.131, 5.226], "PBEsol": [5.308, 5.111, 5.213], "LDA": [5.254, 5.065, 5.176], "HSE06": [5.332, 5.137, 5.213]}, "what_explains_them_in_r²SCAN+rVV10": {"angles_deg": [90.0, 90.0, 98.6], "volume_per_cation_site_A3": 34.98, "density_g_per_cm3": 7.566, "by_element": {"K": {"coordination": 5.2, "bond_A": 2.544, "bader_charge_e": 0.82, "mean_born_charge_e": 1.26, "shift_against_O_pm_per_MV_per_cm": 0.7}, "Hf": {"coordination": 6.5, "bond_A": 2.118, "bader_charge_e": 2.71, "mean_born_charge_e": 5.09, "shift_against_O_pm_per_MV_per_cm": 0.54}, "Zr": {"coordination": 6.4, "bond_A": 2.13, "bader_charge_e": 2.67, "mean_born_charge_e": 5.16, "shift_against_O_pm_per_MV_per_cm": 0.58}, "O": {"coordination": 3.3, "bond_A": 2.127, "bader_charge_e": -1.35, "mean_born_charge_e": -2.56}}, "largest_shear_stress_that_the_held_shape_leaves_GPa": 0.3, "vacancies'_and_guest_anions'_sites": [{"what": "anion vacancy", "bonded_sites": ["Hf", "K", "Zr"], "nearest_dopant_A": 2.1, "nearest_vacancy_A": 4.7}, {"what": "anion vacancy", "bonded_sites": ["Hf", "K", "Zr"], "nearest_dopant_A": 2.0, "nearest_vacancy_A": 2.9}, {"what": "anion vacancy", "bonded_sites": ["Hf", "K", "Zr"], "nearest_dopant_A": 2.1, "nearest_vacancy_A": 2.9}], "effective_polar_frequency_per_cm": 340, "ions'_part_of_the_permittivity_33": {"linear": 14.4, "between fields of ±1 MV/cm": 14.4}}}}, "changes": {"from": "Hf0.5Zr0.5O2, stress-free", "the polar phase's mean static permittivity": {"r²SCAN+rVV10": -0.7, "r²SCAN": -0.7, "PBEsol": -0.8, "LDA": -0.7, "HSE06": -0.4, "methods_agree_on_the_sign": "yes"}, "the polar phase's e33, in C/m²": {"r²SCAN+rVV10": 0.33, "r²SCAN": 0.39, "PBEsol": 0.34, "LDA": 0.22, "HSE06": 0.42, "methods_agree_on_the_sign": "yes"}, "the polar phase's d33 with its plane clamped, in pm/V": {"r²SCAN+rVV10": 0.19, "r²SCAN": 0.45, "PBEsol": 0.26, "LDA": -0.21, "HSE06": 0.53, "methods_agree_on_the_sign": "no"}, "the tetragonal phase's mean static permittivity": {"r²SCAN+rVV10": -29.9, "r²SCAN": -48.2, "PBEsol": -25.1, "LDA": -17.3, "HSE06": -32.9, "methods_agree_on_the_sign": "yes"}, "the monoclinic phase's mean static permittivity": {"r²SCAN+rVV10": -0.6, "r²SCAN": -0.4, "PBEsol": -0.5, "LDA": -0.7, "HSE06": -0.2, "methods_agree_on_the_sign": "too close to tell"}}, "r²SCAN+rVV10_structure_of_the_polar_phase": {"cell_A": [[10.538, 0.0, 0.0], [0.0, 10.053, 0.0], [0.0, 0.0, 10.236]], "fractional_positions": {"K": "0.0134 0.0372 0.0140; 0.7558 0.5268 0.7614", "Hf": "0.9771 0.9904 0.4949; 0.0151 0.7540 0.2442; 0.9790 0.4902 0.5010; 0.0083 0.2555 0.7430; 0.7326 0.7593 0.4895; 0.7294 0.2609 0.5071; 0.5002 0.7629 0.7361; 0.5137 0.7554 0.2448; 0.4882 0.4872 0.0007; 0.4858 0.4850 0.5045; 0.5183 0.2577 0.7476; 0.2634 0.9834 0.2494; 0.2294 0.7528 0.9976; 0.2285 0.7558 0.4951; 0.2513 0.2607 0.9877", "Zr": "0.0242 0.7775 0.7440; 0.9892 0.4627 0.0184; 0.0119 0.2603 0.2772; 0.7677 0.9813 0.7434; 0.7628 0.9919 0.2448; 0.7453 0.7568 0.0147; 0.7639 0.4866 0.2530; 0.7314 0.2531 0.9962; 0.4858 0.9826 0.9956; 0.4821 0.9910 0.4950; 0.5167 0.2539 0.2506; 0.2623 0.9921 0.7539; 0.2633 0.4908 0.7461; 0.2699 0.4896 0.2500; 0.2347 0.2552 0.5002", "O": "0.8547 0.7921 0.8493; 0.8806 0.8501 0.6129; 0.8666 0.8518 0.3694; 0.8767 0.8383 0.1274; 0.8207 0.5926 0.5292; 0.9399 0.5745 0.2990; 0.8175 0.5696 0.0450; 0.8869 0.3317 0.8881; 0.8846 0.3523 0.6222; 0.8646 0.3510 0.3822; 0.8843 0.3375 0.1380; 0.9341 0.0715 0.7750; 0.8062 0.0820 0.5536; 0.9353 0.0826 0.3093; 0.7945 0.0866 0.0721; 0.6172 0.8621 0.8718; 0.6272 0.8899 0.6221; 0.6105 0.8884 0.3711; 0.6286 0.8915 0.1240; 0.5725 0.6533 0.5762; 0.6843 0.6616 0.3059; 0.5729 0.6524 0.0674; 0.6049 0.3760 0.8843; 0.6199 0.3853 0.6221; 0.6179 0.3954 0.3764; 0.6344 0.3884 0.1278; 0.6787 0.1452 0.8178; 0.5625 0.1535 0.5702; 0.6796 0.1582 0.3234; 0.5515 0.1537 0.0705; 0.3649 0.8486 0.8702; 0.3750 0.8554 0.6201; 0.3629 0.8475 0.3712; 0.3861 0.8529 0.1197; 0.4477 0.5904 0.8199; 0.3213 0.5935 0.5732; 0.4335 0.5856 0.3187; 0.3170 0.5841 0.0683; 0.3676 0.3586 0.8686; 0.3789 0.3522 0.6243; 0.3680 0.3523 0.3738; 0.3847 0.3525 0.1213; 0.4269 0.0896 0.8231; 0.3126 0.0878 0.5706; 0.4289 0.0850 0.3173; 0.2935 0.0834 0.0661; 0.1281 0.8874 0.8695; 0.1286 0.8995 0.6198; 0.1129 0.8895 0.3755; 0.1451 0.8680 0.1351; 0.1668 0.6491 0.8215; 0.0684 0.6543 0.5785; 0.1822 0.6522 0.3257; 0.0702 0.6395 0.0709; 0.1206 0.3958 0.8792; 0.1324 0.3899 0.6291; 0.1203 0.3975 0.3792; 0.1297 0.3474 0.1250; 0.1743 0.1588 0.8259; 0.0605 0.1645 0.5503; 0.1806 0.1533 0.3153"}}, "notes_on_the_results": {"doubts": ["Of two searches for the stress-free polar phase, before any neutral vacancy was added, the less distorted cell was kept, which lay 10% of the way to another phase or variant. The other, at 27%, was 7 meV per formula unit lower in r²SCAN+rVV10.", "In every method the tetragonal cell has distorted with the cell's own period, and only 32 to 48% of the Hf and Zr that could have eight bonds keep them. That can halve its permittivity."]}, "run_times": ["one phase's search with PET-MAD, and its r²SCAN+rVV10 relaxations in our DFT code, 6 runs (93 atoms): 816 to 7,917 s each on 8 vCPUs (AMD EPYC, Intel Xeon).", "r²SCAN+rVV10 relaxations and responses to fields and strains, for 3 phases, in our DFT code (93 atoms): 4,574 s on 16 vCPUs (AMD EPYC 9755).", "the phases relaxed again in r²SCAN, in our DFT code, with steps from PET-MAD (93 atoms): 135 s on 8 vCPUs (Intel Xeon).", "r²SCAN relaxations and responses to fields and strains, for 3 phases, in our DFT code (93 atoms): 1,410 s on 16 vCPUs (AMD EPYC).", "the phases relaxed again in PBEsol, in our DFT code, with steps from PET-MAD (93 atoms): 200 s on 8 vCPUs (Intel Xeon).", "PBEsol relaxations and responses to fields and strains, for 3 phases, in our DFT code (93 atoms): 3,490 s on 16 vCPUs (Intel Xeon).", "the phases relaxed again in LDA, in our DFT code, with steps from PET-MAD (93 atoms): 252 s on 8 vCPUs (Intel Xeon).", "LDA relaxations and responses to fields and strains, for 3 phases, in our DFT code (93 atoms): 974 s on 16 vCPUs (AMD EPYC).", "HSE06 relaxations and responses to fields and strains, for 3 phases, in our DFT code (93 atoms): 455 s on one H100."]}